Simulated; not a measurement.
{"formula": "LuNiC2", "space_group": "Amm2", "property": "sound speeds, the Debye temperature, and rough estimates of the thermal conductivity", "method": {"name": "Christoffel's equation for sound, starting from the crystal as relaxed in rVV10", "program": "VASP 6.6.1", "run_in": "rVV10", "by_quantity": ["Debye temperature, longitudinal speed of sound, transverse speed of sound: rVV10, from the elastic constants"], "in_general": "The elastic constants, from strained cells in the ground state's own method, give the speeds and the Debye temperature. Cahill's model gives the conductivity of a glass, and Slack's formula a rough one for the crystal, with no scattering calculated and the anharmonicity guessed from Poisson's ratio. In our test on 51 measured crystals, with r²SCAN's elastic constants, Slack's was typically off by a factor of 2.6, either way. The ground state's own program gives the stresses. Our own scripts fit the elastic constants to them, and apply the published formulas."}, "values": {"longitudinal_sound_speed_of_a_polycrystal_in_km/s": 5.63, "shear_sound_speed_of_a_polycrystal_in_km/s": 3.23, "Debye_mean_of_the_sound_speeds_in_km/s": 3.56, "highest_sound_speed_in_any_direction_in_km/s": 6.6, "lowest_sound_speed_in_any_direction_in_km/s": 2.93, "acoustic_impedance_of_a_polycrystal_in_MRayl": 50.8, "Debye_temperature_from_the_elastic_constants_in_K": 465, "least_lattice_thermal_conductivity_at_300_K_by_Cahill's_model_in_W/(m_K)": 1.12, "lattice_thermal_conductivity_at_300_K_by_Slack's_formula_in_W/(m_K)": null}, "structure": {"cell": {"a": 3.495, "b": 4.505, "c": 6.018}, "sites": [["Lu", "2a", 0, 0, 0], ["Ni", "2b", 0.5, 0, 0.3874], ["C", "4e", 0.5, 0.1522, 0.6985]], "relaxed_in": "rVV10", "starting_structure": "a calculated one from the Materials Project"}, "notes_on_the_results": {"notes": ["Sound, from the elastic constants by VASP's rVV10: in a polycrystal 5.63 km/s lengthwise and 3.23 in shear, from a bulk modulus of 160 GPa, a shear modulus of 94.5 GPa and a density of 9.03 g/cm³. Its acoustic impedance is 50.8 MRayl.", "The three waves' speeds in km/s are 4.83, 3.03 and 2.93 along a; 6.57, 3.66 and 2.93 along b; 5.94, 3.66 and 3.03 along c. Over all directions they range from 2.93 to 6.60.", "Debye temperature: 465 K, from a mean speed of 3.56 km/s, which is over the single crystal's directions and weights the slowest waves most.", "Cahill's model gives 1.12 W/(m K) at 300 K for the conductivity that its lattice would have as a glass, which is roughly the least that it could have.", "In rVV10 it is a metal, whose electrons carry and scatter heat, so Slack's estimate is left out."]}, "run_times": {"this_calculation": ["The learned potential PET-OMat, finite-difference Hessian to precondition DFT's relaxation, 6 runs (4 atoms): 8 to 10 s each on 4 vCPUs, summing to 55 s.", "VASP, rVV10 relaxation in a fixed cell for the elastic constants, 6 runs (4 atoms, 8,400 k-points): from 41 min (3 steps) to 70 min (4 steps) on 16 vCPUs, summing to 5.4 h.", "Together these used 87 vCPU-hours."]}}